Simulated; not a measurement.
{"formula": "Zr5Bi2", "space_group": "C2/c", "property": "optical response and colour of a metal", "method": {"name": "r²SCAN", "program": "dft", "known_error": "In our tests on 21 metals, its reflectance near 633 nm missed the measured one by 4 percentage points in the median, but by 19 to 28 in copper, TiN and AuAl₂, and in an earlier test by 38 in VN."}, "notes": ["The spectrum is that of independent particles, without local fields or spin–orbit coupling. The free electrons' damping isn't calculated, but taken as 0.1 eV. The transitions between bands are smeared by 0.1 eV, and their lifetimes, which would smooth peaks and dips, are left out.", "A reflectance is a flat surface's at normal incidence, and the colour is that of its mirror reflection in daylight. They and ε are means over polarisations. The film is free-standing and has that mean ε, and the sunlight is AM1.5G. The sphere is far smaller than the wavelength, and a value for a range is a mean over photon energy.", "The lowest plasmon is taken as the first energy at which ε₁ rises through zero with an ε₂ under 2, or under 5 if that zero is sharp. The strongest peak of energy loss can lie far higher. Over 8 eV ε₁ often grazes zero, so the plasmon can be many eV wide, and another zero could have counted. Its energy hasn't been tested against measurement."], "structure": {"cell": {"a": 15.969, "b": 5.67, "c": 7.283, "beta": 91.81}, "sites": [["Zr", "4e", 0, 0.1474, 0.25], ["Zr", "8f", 0.0725, 0.3748, 0.6079], ["Zr", "8f", 0.2127, 0.3696, 0.3219], ["Bi", "8f", 0.1397, 0.1314, 0.962]], "relaxed_in": "r²SCAN", "starting_structure": "a calculated one from the Alexandria database"}, "values": {"unscreened_plasma_energy_of_free_electrons_eV": 1.65, "least_unscreened_plasma_energy_over_polarisations_eV": 1.57, "polarisation_of_plasmon_and_onset": "in the direction in which the crystal conducts best", "lowest_plasmon_eV": 16.45, "interband_onset_eV": null, "reflectance_percent": {"450 nm": 51, "550 nm": 51, "633 nm": 53, "650 nm": 53}, "permittivity_at_633_nm": {"ε1": 3.9, "ε2": 22}, "interband_ε2": {"0.5 eV": 70, "0.75 eV": 46, "1 eV": 36, "1.25 eV": 29, "1.5 eV": 26, "2 eV": 22, "3 eV": 18, "5 eV": 11}, "colour_CIELAB": {"L*": 77, "a*": 1, "b*": 1, "C*": 1}, "sunlight_absorbed_by_an_opaque_piece_percent": 44, "daylight_through_a_10_nm_film_percent": 21, "width_of_hyperbolic_range_eV": 0.0, "absorption_of_a_small_sphere_in_water_um2_per_um3": {"400 to 700 nm": 12, "700 to 1350 nm": 4.7}, "mean_interband_ε2_from_800_to_2500_nm": 39}, "ground_state": {"method": "r²SCAN", "program": "dft", "energy_above_hull_meV_per_atom": 93, "magnetic_order": "none"}, "notes_on_the_results": {"notes": ["The free electrons' plasma energy is 1.65 eV (1.8 at 37° from c, 1.6 along b and 1.6 at 39° from a). The plasmon is given for light polarised in the direction in which the crystal conducts best. That polarisation's ε₁ first rises through zero at 0.68 eV, but with an ε₂ of 49 that is too damped to count as a plasmon. The lowest zero that is sharp, or has little loss, is the plasmon at 16.45 eV.", "For light polarised in the direction in which the crystal conducts best, the ε₂ of the transitions between bands is already over 1 at 0.3 eV, the lowest energy that is looked at, so no onset is given. A clear window, in which it stays under 1 just above the plasmon, is looked for only where the plasmon lies under 5 eV.", "The absorption of a small sphere of it in water has no strong, clear peak between 0.5 and 5 eV, but rises to 51 μm² per μm³ by 5 eV. The sphere's plasmon needs ε₁ near −3.5 and a small ε₂.", "From 3.12 eV to 3.70 eV, ε₁ is negative for one polarisation and positive for another, and that is the widest of several such stretches. But to count as hyperbolic it has to be larger in size than ε₂ in both, and no such range is 0.05 eV wide. Within that stretch it comes nearest at 3.36 eV, where ε is −0.67 + 15i along b and 0.86 + 17i at 34° from c."]}, "run_times": {"this_property": ["r²SCAN single point with independent-particle optics (14 atoms, 192 k-points, 233 bands, k·p interpolation between the k-points): 1.8 min on 16 vCPUs (AMD EPYC)."]}}